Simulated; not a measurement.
{"material": "amorphous Zn₇₆In₁₆Sn₈ oxide", "family": "amorphous oxide semiconductors", "design": {"base": "Zn", "second": "Sn", "second_percent": 8, "third": "In", "third_percent": 16, "fourth": null, "fourth_percent": 0}, "nominal_atomic_percent": {"In": 7.41, "O": 53.7, "Sn": 3.7, "Zn": 35.19}, "method": "One cell of this glass, which learned potentials quenched from the melt and DFT then relaxed. One cell's values scatter about the glass's. Springs kept the hot anions from pairing. So fast a quench leaves more disorder than a real glass has, and the composition may really crystallise or unmix. VASP then calculated the cells in r²SCAN+rVV10 at one k-point, without spin. A cell counts as relaxed if no force is over 0.15 eV/Å. A learned potential proposes how the ions follow a strain or a field, and directions in which it slides are pinned. That can leave one cell's modulus a fifth too high. The moduli are Voigt's averages, an upper bound. Neighbours are counted within 1.32 times the cation's usual distance to its three nearest anions, and their means are over the cations. The mean bond length averages each kind of bond's median. The formation energy is from the elements' crystals and molecules, whose runs had their own cutoff and k-meshes, with no correction. The electrons' responses are plain r²SCAN's. ε∞ is from our DFT code, by perturbation theory on a 3×3×3 mesh, with the cells as VASP had relaxed them. The ions' part of κ is VASP's, with Born charges from a finite field at one k-point. The spectrum is VASP's, of independent electrons on a 3×3×3 mesh, with the empty bands raised by HSE06's shift. Tauc's line is fitted where α is 30,000 to 200,000 per cm, and no gap is given where it ends well below the cells' lowest transitions. The index is at 633 nm, from our DFT code's ε∞, with that spectrum's dispersion.", "check_against_measurements": {"summary": "Against measurements on dense films and bulk glasses of oxides and oxynitrides, this method's mean error, and its root-mean-square error in a change, were: density 1% low and 5% (45 cases); Young's modulus 18% low and 21% (29 cases); index 1% high and 3% (34 cases); dielectric constant κ 3% low and 37% (76 cases); Tauc gap 13% low and 23% (31 cases, and 1 with no value). Over amorphous materials of all sorts, they were 1% high and 2% for 50 bond lengths, and 1% high and 13% for 53 coordination numbers. No formation energy or thermal conductivity was compared. Those cases had ε∞ from VASP's finite field at one k-point, so the index and κ with our DFT code's ε∞ haven't been compared with measurements.", "properties": {"density": {"bar": "met", "least_change_taken_as_resolved": "12%"}, "Young's modulus": {"bar": "missed, with an error in a change of 21% (23% among films), against a bar of 11% and 64% for predicting no change", "least_change_taken_as_resolved": "26%"}, "refractive index": {"bar": "missed, with an error in a change of 4.1% among films, against a bar of 3.5% and 19% for predicting no change", "least_change_taken_as_resolved": "7%"}, "dielectric constant κ": {"bar": "missed, with an error in a change of 37% (45% among films), against a bar of 15% and 90% for predicting no change", "least_change_taken_as_resolved": "57%"}, "mean bond length": {"bar": "missed, with an error in a change of 2.7% among films, against a bar of 2% and 22% for predicting no change", "least_change_taken_as_resolved": "4%"}, "mean coordination number": {"bar": "missed, with an error in a change of 13% (15% among films), against a bar of 10% and 69% for predicting no change", "least_change_taken_as_resolved": "17%"}}}, "atoms_in_the_cell": {"In": 6, "O": 51, "Sn": 4, "Zn": 34}, "density_g_per_cm3": 5.859, "youngs_modulus_gpa": 97.021, "mean_coordination": 4.477, "mean_bond_length_angstrom": 2.019, "formation_energy_ev_per_atom": -1.606, "static_dielectric_constant": 13.525, "refractive_index": 2.202, "bulk_modulus_gpa": 100.495, "shear_modulus_gpa": 36.226, "electronic_dielectric_constant": 4.369, "hse06_gap_between_levels_at_gamma_ev": 2.082, "failures": [], "structure_from_the_learned_potential": {"cubic_cell_side_angstrom": 10.612, "positions_angstrom": {"In": [[2.448, 5.067, 0.942], [8.283, 7.591, 6.885], [1.666, 3.088, 9.146], [7.506, 4.483, 8.063], [4.762, 5.001, 3.247], [2.463, 2.076, 2.136]], "O": [[3.061, 8.162, 5.622], [8.311, 7.317, 1.378], [10.241, 8.426, 6.233], [8.315, 6.962, 4.558], [10.403, 7.788, 10.264], [6.757, 9.152, 3.059], [8.804, 3.117, 7.23], [0.303, 5.362, 1.832], [5.606, 6.695, 1.485], [0.118, 4.497, 9.488], [4.725, 3.429, 4.625], [3.332, 4.433, 9.56], [0.207, 1.492, 9.481], [4.061, 3.73, 1.71], [6.519, 8.572, 6.405], [6.837, 1.189, 5.912], [8.7, 0.002, 4.391], [4.929, 10.512, 4.4], [8.93, 3.6, 4.535], [10.39, 1.136, 6.273], [6.95, 4.969, 3.076], [3.029, 1.419, 9.514], [1.541, 2.869, 3.847], [0.613, 7.984, 3.125], [1.926, 9.532, 8.491], [7.99, 0.65, 8.764], [1.446, 3.195, 0.78], [8.921, 2.691, 1.106], [1.487, 0.025, 4.415], [0.484, 5.562, 5.209], [5.761, 3.151, 7.886], [4.155, 0.988, 1.861], [5.949, 2.089, 10.522], [3.146, 1.107, 6.29], [5.201, 9.481, 0.519], [9.152, 5.854, 7.517], [3.285, 8.779, 2.516], [6.848, 1.721, 2.901], [7.62, 7.952, 9.112], [5.171, 10.551, 8.433], [2.755, 5.684, 3.053], [3.779, 5.49, 6.547], [2.791, 6.93, 0.009], [1.353, 3.456, 6.928], [6.571, 5.625, 6.449], [4.708, 7.49, 8.166], [1.257, 0.379, 1.324], [5.27, 6.899, 4.208], [6.733, 4.895, 9.886], [1.569, 6.674, 8.005], [8.712, 10.511, 0.845]], "Sn": [[5.003, 7.1, 6.211], [7.015, 7.109, 2.941], [4.952, 9.894, 2.498], [1.489, 1.902, 5.584]], "Zn": [[6.012, 8.895, 8.625], [10.324, 10.068, 5.193], [1.504, 8.312, 6.93], [5.137, 3.701, 9.718], [3.458, 6.159, 8.714], [1.424, 9.665, 2.664], [10.207, 1.24, 0.767], [8.066, 0.078, 2.617], [5.531, 2.475, 1.734], [9.544, 1.482, 8.062], [4.692, 0.601, 10.286], [10.154, 4.055, 0.613], [1.57, 0.19, 9.965], [4.216, 7.825, 0.814], [8.581, 1.883, 5.434], [5.616, 1.784, 4.545], [7.001, 6.592, 10.605], [4.899, 3.922, 6.428], [3.244, 10.069, 5.196], [1.599, 8.071, 9.683], [10.273, 7.152, 1.564], [0.989, 4.73, 3.539], [7.752, 1.444, 10.479], [8.11, 3.295, 2.771], [10.242, 7.221, 4.596], [3.355, 0.221, 7.949], [6.888, 9.985, 5.119], [6.436, 1.293, 7.791], [8.71, 8.894, 10.421], [10.022, 4.318, 6.346], [1.899, 5.354, 6.512], [10.427, 6.256, 8.937], [2.633, 7.429, 3.793], [7.667, 5.036, 4.944]]}}, "structure_relaxed_by_dft": {"cubic_cell_side_angstrom": 10.6, "positions_angstrom": {"In": [[2.432, 5.069, 0.947], [8.274, 7.587, 6.881], [1.657, 3.088, 9.136], [7.48, 4.473, 8.054], [4.757, 5.002, 3.236], [2.468, 2.073, 2.121]], "O": [[3.055, 8.148, 5.62], [8.306, 7.309, 1.38], [10.222, 8.413, 6.24], [8.304, 6.957, 4.564], [10.398, 7.798, 10.246], [6.755, 9.137, 3.065], [8.778, 3.101, 7.234], [0.302, 5.367, 1.825], [5.604, 6.676, 1.487], [0.119, 4.498, 9.474], [4.701, 3.419, 4.601], [3.31, 4.43, 9.558], [0.204, 1.498, 9.477], [4.058, 3.727, 1.695], [6.507, 8.563, 6.398], [6.829, 1.19, 5.91], [8.701, 0.011, 4.389], [4.922, 10.495, 4.396], [8.939, 3.592, 4.53], [10.388, 1.131, 6.28], [6.942, 4.957, 3.085], [3.024, 1.434, 9.507], [1.523, 2.856, 3.826], [0.622, 7.98, 3.125], [1.939, 9.531, 8.467], [7.984, 0.609, 8.758], [1.429, 3.193, 0.786], [8.897, 2.695, 1.103], [1.488, 0.027, 4.419], [0.475, 5.555, 5.205], [5.737, 3.145, 7.889], [4.155, 0.981, 1.849], [5.947, 2.087, 10.516], [3.161, 1.132, 6.271], [5.219, 9.468, 0.516], [9.127, 5.841, 7.507], [3.284, 8.768, 2.501], [6.839, 1.708, 2.906], [7.621, 7.944, 9.09], [5.166, 10.544, 8.424], [2.749, 5.668, 3.053], [3.774, 5.479, 6.527], [2.786, 6.922, 0.016], [1.346, 3.456, 6.915], [6.555, 5.607, 6.435], [4.707, 7.472, 8.158], [1.261, 0.373, 1.311], [5.259, 6.901, 4.198], [6.706, 4.896, 9.874], [1.563, 6.667, 7.996], [8.719, 10.506, 0.845]], "Sn": [[4.999, 7.084, 6.201], [7.013, 7.097, 2.941], [4.952, 9.876, 2.496], [1.488, 1.902, 5.569]], "Zn": [[6.004, 8.885, 8.61], [10.316, 10.052, 5.198], [1.498, 8.3, 6.917], [5.109, 3.694, 9.726], [3.452, 6.148, 8.704], [1.43, 9.66, 2.659], [10.203, 1.256, 0.784], [8.066, 0.064, 2.612], [5.528, 2.473, 1.742], [9.533, 1.462, 8.057], [4.684, 0.601, 10.279], [10.132, 4.059, 0.614], [1.565, 0.184, 9.945], [4.225, 7.813, 0.797], [8.579, 1.879, 5.436], [5.602, 1.778, 4.548], [7.008, 6.591, 10.586], [4.873, 3.891, 6.416], [3.247, 10.054, 5.198], [1.612, 8.063, 9.66], [10.267, 7.161, 1.558], [0.968, 4.715, 3.536], [7.745, 1.444, 10.463], [8.094, 3.293, 2.77], [10.228, 7.214, 4.589], [3.363, 0.25, 7.933], [6.882, 9.973, 5.113], [6.434, 1.297, 7.79], [8.707, 8.904, 10.394], [10.017, 4.309, 6.37], [1.9, 5.362, 6.49], [10.401, 6.258, 8.925], [2.634, 7.421, 3.781], [7.674, 5.022, 4.946]]}}, "run_times": ["r²SCAN response to a field in our DFT code, 4 runs (95 to 104 atoms): 28 to 32 s each on one H100."]}